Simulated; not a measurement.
{"formula": "CrMnAs2", "space_group": "Pnnm", "property": "magnetic ground state among collinear orders", "method": {"name": "r²SCAN", "program": "dft", "known_error": "On metals of V to Ni other than oxides and halides in our tests, it told rightly whether a magnet has a net moment or is an antiferromagnet in 82 of 96, made strong magnets' net moments 14% too large on average, and gave moments to 13 of 22 that have no magnetic order. Its competing phases and elements may have used any of our builds. Put on one zero, their energies agreed within 0.13 meV per atom in nine of ten, but about one magnetic run in fifty ended in another state."}, "notes": ["The moments are spins alone, and a site's is that within a sphere whose radius is about 0.4 of its atom's shortest bond.", "The polarisation is averaged over about 0.1 eV.", "Moments that are too large can reverse the polarisation's sign, as they do in iron.", "The crystal's relaxation began in space group Pmn2_1 with 8 atoms in the primitive cell, and ended within 0.03 Å of the higher symmetry of space group Pnnm.", "In our tests r²SCAN made most magnetic metals' net moments too large, a few by over half. A weak moment can be several times too large, and even a large one may not be real."], "caution": "Some of these results are doubtful; see the notes after them.", "values": {"magnetic_order": "ferromagnetic", "kind_of_order_is_decided_in_this_method": true, "net_moment_μB_per_formula_unit": 6.72, "magnetisation_T": 1.14, "site_moments_μB": {"Cr": 3.03, "Mn": 3.74, "As": -0.19}, "spin_polarisation_at_fermi_level_percent": 11, "list_of_orders": [{"order": "parallel spins", "energy_meV_per_magnetic_atom": 0}, {"order": "spins opposed in none of the Cr–Mn pairs at 2.92 Å, none of the Cr–Cr pairs at 3.68 Å, half of the Cr–Mn pairs at 3.68 Å and all of the Cr–Cr pairs at 6.38 Å", "energy_meV_per_magnetic_atom": 46}, {"order": "spins opposed in none of the Cr–Mn pairs at 2.92 Å, half of the Cr–Cr pairs at 3.68 Å, 1/4 of the Cr–Mn pairs at 3.68 Å and half of the Cr–Cr pairs at 6.38 Å", "energy_meV_per_magnetic_atom": 56}, {"order": "spins opposed in all of the Cr–Mn pairs at 2.92 Å, all of the Cr–Cr pairs at 3.68 Å, half of the Cr–Mn pairs at 3.68 Å and none of the Cr–Cr pairs at 6.38 Å", "energy_meV_per_magnetic_atom": 83}, {"order": "Cr opposed to Mn (spins opposed in all of the Cr–Mn pairs at 2.92 Å, none of the Cr–Cr pairs at 3.68 Å, all of the Cr–Mn pairs at 3.68 Å and none of the Cr–Cr pairs at 6.38 Å)", "energy_meV_per_magnetic_atom": 97}]}, "structure": {"cell": {"a": 5.84, "b": 6.367, "c": 3.686}, "sites": [["Cr", "2a", 0, 0, 0], ["Mn", "2d", 0, 0.5, 0.5], ["As", "4g", 0.2482, 0.3349, 0]], "relaxed_in": "r²SCAN", "starting_structure": "a calculated one, made by putting other elements into a structure from the Materials Project or the Crystallography Open Database and relaxing it with the learned potential PET-OMat"}, "ground_state": {"method": "r²SCAN", "program": "dft", "energy_above_hull_meV_per_atom": 0}, "notes_on_the_results": {"notes": ["By their coarse meshes of k-points, the list's energies can be several meV off.", "This is the lowest state found from 16 collinear starts. The list's distances and energies, per Cr or Mn atom, are from rougher runs with fewer k-points, on the structure relaxed from parallel spins. With the two compared states relaxed and with the full k-points, the best other state of short period (spins opposed in all of the Cr–Mn pairs at 2.92 Å, all of Cr–Cr at 3.68 Å, half of Cr–Mn at 3.68 Å and all of Cr–Cr at 6.38 Å) lies 81 meV per Cr or Mn atom higher. An order that turns over less often, as with two layers up and two down, or unevenly, as with one spin in four, lies closer to parallel spins, at +32 meV per Cr or Mn atom with the full k-points, but isn't counted as the best other state. At least one more order whose period is longer than the shortest in its direction lies closer too, and isn't counted either. The list leaves out further states, from +69 up."]}}